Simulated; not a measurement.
{"film": "Mo5Si3", "face": "Mo₅Si₃(110)", "precursor": "Mo((CH3)3CN)2(N(CH3)2)2", "co_reactants": ["SiH2Cl2"], "about": "A calculated cycle of thermal atomic layer deposition (ALD), in growth on one face of the film itself, so it says nothing of nucleation on another material. Its values are calculated, and use a measurement only where they say so. The precursor and the process may never have been tried, and volatility wasn't calculated. * marks an adsorbed species, (g) a gas and (s) a solid. Formulas show which atoms are joined, and no multiple bonds.", "caveat": "In rev-vdW-DF2's tests of this slab with Cl, CO and an adatom, a finer k-mesh than the energies' moved an energy of adsorption by up to 0.01 eV (0.7%), a wider cell (where the site was the same) by 0.010 eV (0.5%), and more held layers by 0.11 eV (5.8%), where the percentages are of those energies' mean size.", "series": ["Thermal ALD on Mo₅Si₃(110) with SiH2Cl2, in which the metal's precursor changes", "Thermal ALD on Mo₅Si₃(110) from Mo((CH3)3CN)2(N(CH3)2)2, in which the co-reactant changes", "Thermal ALD from Mo((CH3)3CN)2(N(CH3)2)2 and SiH2Cl2, in which the film or its face changes"], "conditions": "Mo((CH3)3CN)2(N(CH3)2)2 at 10 Pa for 2 s, then SiH2Cl2 at 100 Pa for 10 s, each followed by 5 s in vacuum.", "method": {"slab": "The slab was cut from the crystal at rev-vdW-DF2's lattice (a = 9.661, c = 4.905 Å), and is 6.8 Å thick, with its lowest 39% of atoms held and Si outermost. In rev-vdW-DF2 it had the lowest surface energy of 18 endings of 3 low-index faces that aren't polar, each in its smallest cell, at chemical potentials midway between those of the film's equilibria with its two neighbouring solids.", "dft": "Plane-wave PAW DFT in our DFT code. Each adsorbed fragment and each step was calculated alone on a slab about 11 to 14 Å wide. Learned potentials proposed poses and paths, and rev-vdW-DF2 gave the structures and the adsorbates' harmonic vibrations. r²SCAN+rVV10, optB88-vdW and RPBE are single points on those. optB88-vdW is close kin to rev-vdW-DF2, so their agreement shows little. RPBE has no dispersion, and can leave a molecule unbound on those structures, which acts as a false barrier to its landing, so its kinetics means little for bulky precursors.", "network": "The steps were listed by rule: the loss of each ligand, the scissions of small fragments, chosen transfers of H and of ligands, and the ways to volatile products. A step outside that list may be faster. A metal complex or silane that any of our cycles doses is taken only in the pose in which it lands, even where a step makes it on the face. Some have a form that is lower by 0.2 to about 2 eV, so such a step can be far too slow. A larger ligand breaks down only by the one or two routes that a rough search with the learned potential PET-MAD found easiest, and takes H in one order. That choice matters: for one Ru precursor, adding other cycles' carbon fragments cut the growth 7 to 600 times, and the precursor's own deposition thousands of times.", "rates": "Harmonic transition-state theory, on the adsorbates' own modes less a saddle's lowest, with those under 50 cm⁻¹ raised to that, and ideal gases with their full entropy. There's no tunnelling, and equivalent paths count once. Diffusion and a molecule's landing in its adsorbed state are assumed to have no barrier. An atom joins or leaves a solid, with no barrier, as a bare adatom. On a flat face a lone one usually lies well above the solid, so the last ligand may leave more easily at a real step or island. A metal atom can also do so with one of the face's O, as at a kink, and in a further run with one halogen. Either can give etching, which may or may not be real. Where DFT's layers of a compound film's own elements, or of Al or Zn, gather into islands, atoms also pass straight between those and the solids, which can speed etching as well as growth, though a step's values are a lone adatom's. Other atoms first have to leave theirs.", "simulation": "Our own mean-field rate equations, with 15 sites a nm² and nothing fitted to measurements, ran from the clean face for up to 100 cycles. Residues can go on building up for thousands, so even a growth that isn't marked as still changing may later fall, or stop. By-products never return, one with a metal, Si or B but no C or H leaves no faster than its vapour pressure in that functional allows (where it isn't also a reactant, and the calculated solids and 100 Pa of O2 can make it up; RPBE's is often many powers of ten above the others', and can give false etching), and the face keeps its structure. In a cycle, residues stay on top and block the face, and a solid that their chemical potentials favour is only noted. The precursor was also run by itself, on the steps that all its cycles on this face share, and once more with its metal's carbides, nitrides, oxides and phosphides free to grow and one atomic layer of the film within reach. Any carbon of its own can also become graphite, with no barrier, in a third such run, and in no other. In those three its own O, and its N except on a nitride, are crowded as its other fragments are. No other solid has a surface of its own, so the model can miss the growth of an oxide that ends a real window. The cycles ended sooner only where they repeated exactly, or were very slow to integrate. Any others are marked as still changing if their deposit varied by over 5% plus 0.005 atoms a nm² in the last 30, unless they swing. A swing's mean can depend on the time steps. The metal and each calculated compound of the film's two elements can grow, with no barrier to nucleation or to mixing, though a bare metal atom reaches a compound only through its pure solid, and one atomic layer of the earlier film can react in each cycle, or in the whole of a reactant's run by itself. Many windows rest on that depth. Si or B that nothing takes up stays adsorbed, so its dose limits itself by assumption. Bare foreign adatoms that are under 1e-20 a site name no solid, unless the face also holds islands of them, or bare carbon chains.", "crowding": "A fragment's binding weakens as in DFT's layers of it, or of one with the same two or more atoms other than H, and steeply beyond the densest, which a small cell can make too sharp for a large ligand. Any other, and NH3, is raised by the layer's spreading pressure times its van der Waals footprint, and if it's volatile by at most its binding. Any attraction in DFT's layers is left out, unless single atoms gather into islands. A gas with a calculated vapour pressure counts as volatile above 1e-4 Pa, a sharp switch that can itself start or stop the growth. Only this cycle's own layers lend their curves, so another cycle on this face may crowd the same fragment differently. A molecule that may lie on top of the layer takes almost no room, so one that evaporates slowly can pile up past a layer. A metal complex's saddle is raised as its reactants are, and any other by the mean of its two sides. There are no hydrogen bonds between unlike species, so NH3 and H2O are hindered too much. In 5678 of our rev-vdW-DF2 calculations of a fragment or a saddle in a layer of another, made after this rule was chosen, the mean rise was 0.52 eV, and 0.80 eV by this rule, whose mean error was 0.50 eV (77% of the rises' mean size). 40% of those layers were of O, CO, Cl or F, and 75% on pure metals. A full layer can jam, since a step's products need their whole size in it, which can give a false lack of growth. Growth can be very sensitive to those sizes: making one residue 7% smaller cut one cycle's a hundredfold, and giving fragments that differ only in H their own sizes, in place of one, moved some onsets by over 200 K, in several functionals alike. The model also assumes that H crowds only H, that bare metal atoms crowd only each other, that a co-reactant's own O, N, halogen, Si, B, Al or Zn species crowd only each other (but for O beside a halide or oxide precursor), and that all the rest crowd each other. In DFT's layers those groups do crowd each other. The assumption stands in for a real layer's defects and for reactions on top of it, so the groups' amounts can add up to more than a real face holds. One further run has a single group. Where a layer was calculated in two cells, and its lone fragment binds more strongly in the wider one than in the narrower, that gain is left out, as is any smaller repulsion."}, "checks_against_measurements": ["This model missed our pass mark against published processes (70% of each outcome right, and temperatures within 50 K, better than guessing their median and 75% in order). So did an earlier version, whose cases guided its changes. It ran at its own doses, on flat faces, and is fitted to no case, but wasn't built blind to any. Growth counted, self-limited or not, at any temperature that the paper tried, unless one foreign solid stayed favoured. The figures are rev-vdW-DF2's. Its new cases are too few for a pass. Of 6 processes that grew the metal, it grew it in 3, but all of those are just old cases with one more dose. In 6 that grew an oxide or a nitride, it grew no metal, but nothing else either. For 7 precursors, its temperatures of decomposition were a mean 219 K from the published ones (42% of the absolute temperature; +162 K with its sign), or 120 K (23%; +40 K) if their carbon can become graphite, against 85 K for guessing their median. Many of the published ones are only upper bounds, and one is disputed. On the old cases, which are no test of the changes, it grew the metal in 19 of the 24 that did (RPBE in 4, and rev-vdW-DF2 in 2 if every adsorbate crowds every other), and wrongly in 3 of the 11 that didn't. It was off by 78 K (16%; +58 K) in 18 lowest reported temperatures of growth, against 47 K for guessing, and by 267 K (50%; +255 K) in 8 of decomposition, or 126 K (24%; +37 K) with graphite, against 86 K. Temperatures outside 50 to 650 °C count as those ends, and without graphite 9 of the 15 precursors didn't decompose below 650 °C. Most of the processes that grew the metal burn the ligands of Ru, Rh or Ir, and none confirms the model's growth from a chloride, or of a silicide or an aluminide.", "The model also missed our pass mark on published processes for Co, Cu, Ni, Pt, W and four nitrides, with no silicide or aluminide among them. They were listed beforehand, but the model was then changed after runs on closely related cycles, and a few weren't calculated. In rev-vdW-DF2 it grew the metal in 13 of 15 that did (7 if every adsorbate crowds every other, and 4 in RPBE), though two of those were only a Cu precursor's own decomposition. The count stayed at 13 until more of nitrogen's steps were added, which made it 14, but that came after these results had been seen, so the gain is no test. It grew the metal in just 2 of 12 more that had been set aside as poorer tests. It grew a conducting nitride in 2 of 10 that did, and only from 450 °C. Of 28 that gave an oxide, another nitride or nothing, it wrongly grew the conductor in 11 (4 with that crowding), and nothing in 14. With O₂ or O₃ as the only co-reactant, all 12 processes of Co, Cu, Ni and W really gave oxides, but it gave the metal in 7. It was off by a mean 122 K (23% of the absolute temperature; +89 K with its sign) in 11 lowest reported temperatures of growth, most of all on the nitrides, against 79 K for guessing their median. In 11 temperatures of decomposition, many only bounds and none on Cu or Ni, it was off by 264 K (51%; +264 K), or 135 K (26%; +84 K) with graphite, against 66 K. Those figures count as 650 °C the 2 that didn't grow below that, and the 7 that didn't decompose (1 with graphite).", "Against the tabulated enthalpies of 26 whole reactions of 12 precursors (halides, carbonyls and RuO₄), for each molecule of precursor, the mean absolute error was 1.57 eV (47% of the mean size) in rev-vdW-DF2, 1.59 (47%) in r²SCAN+rVV10, 1.94 (57%) in optB88-vdW and 1.76 (52%) in RPBE. Every one was too far uphill in every method, so the methods' spread doesn't show this error. VASP repeated three of them in all but RPBE, and was a further 0.05 to 0.36 eV uphill (2% to 13% of the error). In rev-vdW-DF2, 93 differences between them of over 0.3 eV (5.1 on average) were 15% off, and 95% had the right sign. So rev-vdW-DF2 missed our pass mark (0.5 eV and 15%). For 3 that burn two precursors' ligands, the mean absolute error was 5.53 eV (8.9% of the mean size) in rev-vdW-DF2, 4.46 (7.1%) in r²SCAN+rVV10, 5.67 (9.1%) in optB88-vdW and 4.88 (7.8%) in RPBE. So rev-vdW-DF2 missed our pass mark (the same).", "Against 15 barriers of small molecules on Ru, Rh, Ir and NiAl, derived from measurements (three are those of functionals that match molecular beams, one of them RPBE), the mean absolute error was 0.41 eV (46% of the mean size) in rev-vdW-DF2, 0.50 (55%) in r²SCAN+rVV10, 0.35 (39%) in optB88-vdW and 0.16 (18%) in RPBE. On average rev-vdW-DF2 put the 7 from the gas 0.56 eV (77%) too low, the 5 splittings on the surface 0.29 eV (31%) too low and the 3 recombinations 0.28 eV (22%) too high. In rev-vdW-DF2, 29 differences between them of over 0.2 eV (0.87 on average) were 58% off, and 86% had the right sign. So rev-vdW-DF2 missed our pass mark (0.2 eV and 25%, with differences under 50% off and 85% right in sign). RPBE met it. Trends between faces are barely tested. No measured case had a halogen, a precursor or a large ligand, or was on Mo or a silicide.", "Against 9 binding energies of H, O and small molecules on Ru, Rh and Ir, derived from measurements, the mean absolute error was 0.33 eV (29% of the mean size) in rev-vdW-DF2, 0.49 (43%) in r²SCAN+rVV10, 0.33 (29%) in optB88-vdW and 0.29 (25%) in RPBE. In rev-vdW-DF2, all of them were too strong. RPBE's error is mostly that of NH₃ and two alkanes, which it binds too weakly or not at all. In rev-vdW-DF2, 7 differences between them of over 0.2 eV (0.61 on average) were 25% off, and 100% had the right sign. So rev-vdW-DF2 missed our pass mark (0.2 eV and 25%, with differences under 50% off and 85% right in sign). Trends between faces are barely tested. No measured case had a halogen, a precursor or a large ligand, or was on Mo or a compound."], "this_network": {"fragments": 103, "steps": {"with a saddle": 143, "with no saddle on their lowest proposed path": 5, "with an estimated top": 4, "dropped, since a fragment of theirs falls apart by itself": 1}, "layers": 19}, "how_steps_are_given": "Each functional's list is the reaction energy and the barrier (electronic, in eV), and log10 of the rate constant per second at 200, 300 and 400 °C. All are for the bare face, and count from reactants that lie apart, so crowding changes them. A rate is the constant times each reactant's coverage, and a landing's is for one site at its dose's pressure. The bonds and the prefactor are rev-vdW-DF2's, and the prefactor goes with the electronic barrier at 300 °C. The lists of fastest steps rank only scissions, chosen transfers and desorption, and not additions or most other reverse steps, which may be faster.", "cycle": {"simulation": "rev-vdW-DF2's at 475 °C", "outcome": "self-limited growth, off the film's composition, with solid Si3N4 favoured; the precursor by itself deposits more if its residues can form MoN", "its last cycle's balance for each Mo atom, to two figures, without traces but with side reactions, which an endless supply of gas can make huge": "Mo((CH3)3CN)2(N(CH3)2)2(g) + 750000 SiH2Cl2(g) → MoSi2(s) + 2 CH3C(CH2)CH3(g) + 1.8 SiHCl3(g) + 1.2 CH3NCH2(g) + 750000 SiCl2(g) + 2.6 SiH3Cl(g) + 1.6 HCN(g) + 750000 H2(g) + 0.59 N2(g) + 4.8 HCl(g)", "route": "One closed route along that cycle's net flows, for one unit of MoSi2. Others run beside it, so its net reaction needn't be the balance.", "net": {"reaction": "Mo((CH3)3CN)2(N(CH3)2)2(g) + 2 SiH2Cl2(g) → MoSi2(s) + 2 CH3C(CH2)CH3(g) + 2 CH3NCH2(g) + 2 H2(g) + N2(g) + 4 HCl(g)", "electronic energy, and free energy at 200, 300 and 400 °C with each gas at 1 bar, in eV": {"rev-vdW-DF2": [5.34, -0.78, -1.88, -2.99], "r²SCAN+rVV10": [5.86, -0.25, -1.36, -2.46], "optB88-vdW": [5.97, -0.14, -1.24, -2.35], "RPBE": [4.06, -2.05, -3.15, -4.26]}, "agreement": "The functionals agree on the sign at 300 °C, where they differ by up to 1.91 eV, or 100% of its mean size.", "by_other_methods": {"about": "Enthalpy at 298 K, partly from measurement. The gases and the solid's free atoms are in each method, in Gaussians, with rev-vdW-DF2's vibrations. The atoms condense by their elements' measured enthalpies of sublimation (CRC Handbook, 2000), and a compound forms from its elements in rev-vdW-DF2. It has no spin–orbit coupling, whose lowering of a heavy atom would put deposition further downhill. No rate or simulation uses it. Against the tabulated enthalpies of 12 reductions of gaseous halides and oxides by H₂, the mean absolute error was 0.46 eV (20% of the mean size) in ωB97M-V, 0.55 (23%) in ωB97M(2) and 0.35 (15%) in CCSD(T). So ωB97M-V missed our pass mark (0.5 eV and 15%). On the 26 reactions by which the slabs' methods were checked, the mean absolute error was 0.72 eV (21% of the mean size) in ωB97M-V, 0.85 (25%) in ωB97M(2) and 0.32 (9.4%) in CCSD(T). On the 3 that burn ligands, the mean absolute error was 1.68 eV (2.7% of the mean size) in ωB97M-V, 1.68 (2.7%) in ωB97M(2) and 0.32 (2.1%) in CCSD(T) (on the 1 that gave a value). No scored case had Rh or Ir.", "enthalpy_at_25_°C_eV": {"ωB97M-V": 3.15, "ωB97M(2)": 3.94}}}, "doses": [{"dose": "Mo((CH3)3CN)2(N(CH3)2)2", "sum": "Mo((CH3)3CN)2(N(CH3)2)2(g) + 2 Si* → MoSi2(s) + 2 CH3C(CH2)CH3(g) + 2 CH3NCH2(g) + 2 H2(g) + 2 N*", "steps": [{"step": "Mo((CH3)3CN)2(N(CH3)2)2(g) → Mo((CH3)3CN)2(N(CH3)2)2*", "rev-vdW-DF2": [-2.28, 0.0, 3.7, 3.6, 3.6], "r²SCAN+rVV10": [-2.6, 0.0, 3.7, 3.6, 3.6], "optB88-vdW": [-2.44, 0.0, 3.7, 3.6, 3.6], "RPBE": [0.24, 0.24, -9.9, -9.1, -8.6]}, {"step": "Mo((CH3)3CN)2(N(CH3)2)2* → Mo((CH3)3CN)2(N(CH3)2)* + N(CH3)2*", "note": "Its lowest proposed path had no saddle. Any further barrier is the height of a pose on that path over the lowest one.", "rev-vdW-DF2": [-1.38, 8.2, 8.9, 9.3], "r²SCAN+rVV10": [-1.34, 0.37, 8.4, 9.0, 9.4], "optB88-vdW": [-1.28, 0.41, 7.9, 8.6, 9.1], "RPBE": [-0.44, 0.77, 4.0, 5.4, 6.4], "log10_prefactor": 12.2}, {"step": "Mo((CH3)3CN)2(N(CH3)2)* → Mo((CH3)3CN)(N(CH3)2)* + (CH3)3CN*", "rev-vdW-DF2": [-1.6, 0.16, 11.6, 11.9, 12.0], "r²SCAN+rVV10": [-1.74, 0.05, 12.7, 12.7, 12.8], "optB88-vdW": [-1.46, 0.18, 11.4, 11.7, 11.9], "RPBE": [-0.98, 0.36, 9.4, 10.1, 10.5], "bonds_at_the_saddle": "Mo–N 2.74 Å", "log10_prefactor": 13.2}, {"step": "Mo((CH3)3CN)(N(CH3)2)* → Mo(N(CH3)2)* + (CH3)3CN*", "note": "Its lowest proposed path had no saddle. Any further barrier is the height of a pose on that path over the lowest one.", "rev-vdW-DF2": [-0.04, 0.42, 10.4, 11.4, 12.0], "r²SCAN+rVV10": [-0.02, 0.48, 9.7, 10.8, 11.5], "optB88-vdW": [-0.06, 0.33, 11.3, 12.1, 12.7], "RPBE": [-0.7, 0.0, 13.0, 13.1, 13.1], "log10_prefactor": 15.0}, {"step": "(CH3)3CN* → CH3C(CH2)(CH3)N* + H*", "times": "2", "rev-vdW-DF2": [0.05, 1.62, -3.8, -1.0, 0.9], "r²SCAN+rVV10": [0.02, 1.71, -4.8, -1.9, 0.2], "optB88-vdW": [0.08, 1.66, -4.3, -1.4, 0.6], "RPBE": [0.12, 1.77, -5.5, -2.4, -0.2], "bonds_at_the_saddle": "C–H 2.17 Å", "log10_prefactor": 13.2}, {"step": "CH3C(CH2)(CH3)N* → CH3C(CH2)CH3* + N*", "times": "2", "rev-vdW-DF2": [-0.22, 1.01, 3.7, 5.5, 6.8], "r²SCAN+rVV10": [-0.3, 1.05, 3.2, 5.1, 6.5], "optB88-vdW": [-0.25, 0.96, 4.3, 6.0, 7.2], "RPBE": [-0.5, 0.77, 6.2, 7.6, 8.6], "bonds_at_the_saddle": "C–N 2.49 Å", "log10_prefactor": 14.4}, {"step": "CH3C(CH2)CH3* → CH3C(CH2)CH3(g)", "times": "2", "rev-vdW-DF2": [1.36, 1.36, 4.0, 6.3, 8.0], "r²SCAN+rVV10": [1.5, 1.5, 2.5, 5.1, 7.0], "optB88-vdW": [1.37, 1.37, 3.9, 6.3, 7.9], "RPBE": [0.46, 0.46, 13.0, 13.1, 13.1], "log10_prefactor": 18.3}, {"step": "Mo(N(CH3)2)* → Mo(CH3NCH2)* + H*", "rev-vdW-DF2": [0.07, 0.8, 5.8, 7.0, 7.9], "r²SCAN+rVV10": [0.11, 0.89, 4.8, 6.2, 7.2], "optB88-vdW": [0.14, 0.87, 5.0, 6.4, 7.3], "RPBE": [0.66, 0.92, 4.5, 5.9, 7.0], "bonds_at_the_saddle": "C–H 1.66 Å", "log10_prefactor": 14.0}, {"step": "Mo(CH3NCH2)* → Mo* + CH3NCH2*", "rev-vdW-DF2": [0.02, 1.53, -2.9, -0.1, 1.8], "r²SCAN+rVV10": [-0.03, 1.6, -3.7, -0.8, 1.3], "optB88-vdW": [0.01, 1.54, -3.0, -0.2, 1.8], "RPBE": [0.03, 1.52, -2.9, -0.1, 1.9], "bonds_at_the_saddle": "Mo–N 3.74 Å", "log10_prefactor": 13.3}, {"step": "N(CH3)2* → CH3NCH2* + H*", "rev-vdW-DF2": [-0.28, 1.46, -1.0, 1.5, 3.2], "r²SCAN+rVV10": [-0.34, 1.46, -1.1, 1.4, 3.2], "optB88-vdW": [-0.23, 1.58, -2.3, 0.4, 2.3], "RPBE": [-0.11, 1.4, -0.4, 2.0, 3.7], "bonds_at_the_saddle": "C–H 1.42 Å", "log10_prefactor": 14.3}, {"step": "CH3NCH2* → CH3NCH2(g)", "times": "2", "rev-vdW-DF2": [2.3, 2.3, -5.1, -1.0, 1.9], "r²SCAN+rVV10": [2.45, 2.45, -6.7, -2.4, 0.7], "optB88-vdW": [2.28, 2.28, -4.9, -0.9, 2.0], "RPBE": [1.19, 1.19, 6.8, 8.8, 10.2], "log10_prefactor": 19.2}, {"step": "2 H* → H2*", "times": "2", "note": "Its top is the highest of several saddles.", "rev-vdW-DF2": [1.01, 1.18, 2.1, 4.3, 6.0], "r²SCAN+rVV10": [1.17, 1.29, 0.9, 3.4, 5.2], "optB88-vdW": [0.96, 1.14, 2.5, 4.7, 6.3], "RPBE": [0.86, 1.11, 2.8, 5.0, 6.5], "bonds_at_the_saddle": "H–H 0.76 Å", "log10_prefactor": 14.8}, {"step": "H2* → H2(g)", "times": "2", "rev-vdW-DF2": [0.06, 0.06, 11.4, 11.4, 11.3], "r²SCAN+rVV10": [0.05, 0.05, 11.5, 11.4, 11.4], "optB88-vdW": [0.07, 0.07, 11.3, 11.2, 11.2], "RPBE": [-0.01, 0.0, 12.2, 12.0, 11.8], "log10_prefactor": 11.9}, {"step": "Mo* → Mo(s)", "reaction_energy_eV": {"rev-vdW-DF2": -1.62, "r²SCAN+rVV10": -1.6, "optB88-vdW": -1.6, "RPBE": -1.41}}, {"step": "1/2 Mo(s) + Si* → 1/2 MoSi2(s)", "times": "2", "reaction_energy_eV": {"rev-vdW-DF2": -0.9, "r²SCAN+rVV10": -0.98, "optB88-vdW": -0.83, "RPBE": -0.88}}]}, {"dose": "SiH2Cl2", "sum": "2 SiH2Cl2(g) + 2 N* → N2(g) + 4 HCl(g) + 2 Si*", "steps": [{"step": "SiH2Cl2(g) → SiH2Cl2*", "times": "2", "rev-vdW-DF2": [-1.37, 0.0, 4.9, 4.9, 4.8], "r²SCAN+rVV10": [-1.5, 0.0, 4.9, 4.9, 4.8], "optB88-vdW": [-1.27, 0.0, 4.9, 4.9, 4.8], "RPBE": [-0.47, 0.0, 4.9, 4.9, 4.7]}, {"step": "SiH2Cl2* → SiHCl2* + H*", "times": "2", "rev-vdW-DF2": [-0.76, 0.0, 12.4, 12.4, 12.4], "r²SCAN+rVV10": [-0.76, 0.01, 12.4, 12.4, 12.4], "optB88-vdW": [-0.81, 0.0, 12.4, 12.4, 12.4], "RPBE": [-0.77, 0.0, 12.5, 12.4, 12.4], "bonds_at_the_saddle": "Si–H 1.81 Å", "log10_prefactor": 12.4}, {"step": "SiHCl2* → SiHCl* + Cl*", "times": "2", "rev-vdW-DF2": [-0.21, 0.85, 3.8, 5.4, 6.5], "r²SCAN+rVV10": [-0.18, 0.96, 2.7, 4.4, 5.7], "optB88-vdW": [-0.24, 0.84, 3.9, 5.5, 6.6], "RPBE": [-0.08, 0.82, 4.1, 5.6, 6.7], "bonds_at_the_saddle": "Si–Cl 2.31 Å", "log10_prefactor": 12.9}, {"step": "SiHCl* → SiCl* + H*", "times": "2", "rev-vdW-DF2": [-0.23, 0.56, 6.9, 7.9, 8.6], "r²SCAN+rVV10": [-0.28, 0.44, 8.2, 9.0, 9.5], "optB88-vdW": [-0.17, 0.64, 6.1, 7.2, 8.0], "RPBE": [-0.23, 0.4, 8.6, 9.3, 9.8], "bonds_at_the_saddle": "Si–H 1.86 Å", "log10_prefactor": 12.8}, {"step": "SiCl* → Cl* + Si*", "times": "2", "rev-vdW-DF2": [-0.14, 0.93, 2.8, 4.6, 5.8], "r²SCAN+rVV10": [-0.13, 1.09, 1.2, 3.2, 4.6], "optB88-vdW": [-0.09, 0.94, 2.7, 4.5, 5.7], "RPBE": [0.01, 0.93, 2.9, 4.6, 5.8], "bonds_at_the_saddle": "Si–Cl 2.17 Å", "log10_prefactor": 12.8}, {"step": "Cl* + H* → HCl*", "times": "4", "rev-vdW-DF2": [1.91, 1.99, -6.9, -3.3, -0.7], "r²SCAN+rVV10": [2.05, 2.12, -8.4, -4.5, -1.8], "optB88-vdW": [1.91, 2.0, -7.1, -3.5, -0.9], "RPBE": [1.59, 1.82, -5.1, -1.8, 0.5], "bonds_at_the_saddle": "Cl–H 1.41 Å", "log10_prefactor": 14.2}, {"step": "HCl* → HCl(g)", "times": "4", "rev-vdW-DF2": [0.24, 0.24, 11.7, 12.0, 12.2], "r²SCAN+rVV10": [0.24, 0.24, 11.7, 12.0, 12.2], "optB88-vdW": [0.28, 0.28, 11.3, 11.7, 11.9], "RPBE": [-0.02, 0.0, 13.0, 13.1, 13.1], "log10_prefactor": 14.1}, {"step": "2 N* → N2*", "rev-vdW-DF2": [1.48, 2.74, -15.2, -10.2, -6.6], "r²SCAN+rVV10": [1.63, 2.97, -17.7, -12.2, -8.3], "optB88-vdW": [1.47, 2.83, -16.1, -10.9, -7.3], "RPBE": [1.05, 2.72, -14.9, -9.9, -6.4], "bonds_at_the_saddle": "N–N 1.69 Å", "log10_prefactor": 13.9}, {"step": "N2* → N2(g)", "rev-vdW-DF2": [0.49, 0.49, 10.9, 11.6, 12.2], "r²SCAN+rVV10": [0.5, 0.5, 10.7, 11.5, 12.0], "optB88-vdW": [0.5, 0.5, 10.8, 11.6, 12.1], "RPBE": [0.05, 0.05, 13.0, 13.1, 13.1], "log10_prefactor": 15.9}]}]}, "competing_reactions": {"fastest_steps_of_each_reactant_and_ligand": {"Mo((CH3)3CN)2(N(CH3)2)2*": [{"step": "Mo((CH3)3CN)2(N(CH3)2)2* → Mo((CH3)3CN)2(N(CH3)2)* + N(CH3)2*", "values": "as above"}, {"step": "Mo((CH3)3CN)2(N(CH3)2)2* → Mo(CH3C(CH2)(CH3)N)((CH3)3CN)(N(CH3)2)2* + H*", "rev-vdW-DF2": [-0.4, 1.08, 2.3, 4.1, 5.3], "r²SCAN+rVV10": [-0.46, 1.14, 1.6, 3.5, 4.8], "optB88-vdW": [-0.18, 1.17, 1.3, 3.2, 4.6], "RPBE": [1.19, 1.46, -1.7, 0.7, 2.4], "bonds_at_the_saddle": "C–H 1.58 Å", "log10_prefactor": 13.5}, {"step": "Mo((CH3)3CN)2(N(CH3)2)2* → Mo((CH3)3CN)2(N(CH3)2)2(g)", "rev-vdW-DF2": [2.28, 2.28, -0.3, 3.7, 6.4], "r²SCAN+rVV10": [2.6, 2.6, -3.8, 0.8, 4.0], "optB88-vdW": [2.44, 2.44, -2.0, 2.3, 5.3], "RPBE": [-0.24, 0.0, 13.0, 13.1, 13.1], "log10_prefactor": 23.7}], "SiH2Cl2*": [{"step": "SiH2Cl2* → SiHCl2* + H*", "values": "as above"}, {"step": "SiH2Cl2* → SiH2Cl2(g)", "rev-vdW-DF2": [1.37, 1.37, 2.3, 4.8, 6.5], "r²SCAN+rVV10": [1.5, 1.5, 1.0, 3.7, 5.6], "optB88-vdW": [1.27, 1.27, 3.4, 5.7, 7.2], "RPBE": [0.47, 0.47, 12.0, 12.8, 13.1], "log10_prefactor": 16.9}, {"step": "SiH2Cl2* → SiH2Cl* + Cl*", "rev-vdW-DF2": [-0.91, 1.06, 1.5, 3.4, 4.8], "r²SCAN+rVV10": [-0.88, 1.18, 0.2, 2.4, 3.9], "optB88-vdW": [-0.99, 1.09, 1.1, 3.1, 4.6], "RPBE": [-0.8, 1.19, 0.1, 2.3, 3.8], "bonds_at_the_saddle": "Cl–Si 2.88 Å", "log10_prefactor": 12.8}], "(CH3)3CN*": [{"step": "(CH3)3CN* → CH3C(CH2)(CH3)N* + H*", "values": "as above"}], "N(CH3)2*": [{"step": "N(CH3)2* → CH3NCH2* + H*", "values": "as above"}]}, "the_precursor_alone": {"about": "One dose and purge of the precursor on the clean face at 400 °C, in rev-vdW-DF2's simulation.", "gases_given_off_less_taken_up_per_nm2": {"H2(g)": 30, "HCN(g)": 16, "CH3C(CH2)CH3(g)": 15, "Mo((CH3)3CN)2(N(CH3)2)2(g)": -7.5, "CH3NCH2(g)": 5.6, "C2H2(g)": 0.0096}, "left_on_each_nm2": {"N*": 7.5, "CCC*": 0.71, "CN*": 0.2}, "one_of_its_routes": "1/4 Mo5Si3(s) + Mo((CH3)3CN)2(N(CH3)2)2(g) → 3/4 Mo3Si(s) + 2 CH3C(CH2)CH3(g) + 2 CH3NCH2(g) + 2 H2(g) + 2 N*", "steps": [{"step": "Mo((CH3)3CN)2(N(CH3)2)2(g) → Mo((CH3)3CN)2(N(CH3)2)2*", "values": "as above"}, {"step": "Mo((CH3)3CN)2(N(CH3)2)2* → Mo((CH3)3CN)2(N(CH3)2)* + N(CH3)2*", "values": "as above"}, {"step": "Mo((CH3)3CN)2(N(CH3)2)* → Mo((CH3)3CN)(N(CH3)2)* + (CH3)3CN*", "values": "as above"}, {"step": "Mo((CH3)3CN)(N(CH3)2)* → Mo(N(CH3)2)* + (CH3)3CN*", "values": "as above"}, {"step": "(CH3)3CN* → CH3C(CH2)(CH3)N* + H*", "times": "2", "values": "as above"}, {"step": "CH3C(CH2)(CH3)N* → CH3C(CH2)CH3* + N*", "times": "2", "values": "as above"}, {"step": "CH3C(CH2)CH3* → CH3C(CH2)CH3(g)", "times": "2", "values": "as above"}, {"step": "Mo(N(CH3)2)* → Mo(CH3NCH2)* + H*", "values": "as above"}, {"step": "Mo(CH3NCH2)* → Mo* + CH3NCH2*", "values": "as above"}, {"step": "Mo* → Mo(s)", "values": "as above"}, {"step": "Mo(N(CH3)2)* + N(CH3)2* → Mo(N(CH3)2)2*", "rev-vdW-DF2": [0.45, 0.98, 2.9, 4.7, 6.0], "r²SCAN+rVV10": [0.46, 1.01, 2.6, 4.5, 5.8], "optB88-vdW": [0.49, 0.96, 3.2, 5.0, 6.2], "RPBE": [0.73, 0.85, 4.4, 5.9, 7.0], "bonds_at_the_saddle": "Mo–N 3.44 Å", "log10_prefactor": 13.4}, {"step": "Mo(N(CH3)2)2* → Mo(CH3NCH2)(N(CH3)2)* + H*", "rev-vdW-DF2": [-0.5, 0.58, 7.9, 8.8, 9.4], "r²SCAN+rVV10": [-0.48, 0.65, 7.2, 8.2, 8.9], "optB88-vdW": [-0.49, 0.64, 7.3, 8.3, 9.0], "RPBE": [-0.46, 0.64, 7.3, 8.3, 9.0], "bonds_at_the_saddle": "C–H 1.59 Å", "log10_prefactor": 13.9}, {"step": "Mo(CH3NCH2)(N(CH3)2)* → Mo(N(CH3)2)* + CH3NCH2*", "rev-vdW-DF2": [-0.23, 2.5, 4.4, 5.7], "r²SCAN+rVV10": [-0.32, 1.04, 2.2, 4.1, 5.5], "optB88-vdW": [-0.23, 1.03, 2.3, 4.2, 5.6], "RPBE": [0.97, 2.9, 4.8, 6.0], "bonds_at_the_saddle": "Mo–N 2.66 Å", "log10_prefactor": 13.3}, {"step": "CH3NCH2* → CH3NCH2(g)", "times": "2", "values": "as above"}, {"step": "2 H* → H2*", "times": "2", "values": "as above"}, {"step": "H2* → H2(g)", "times": "2", "values": "as above"}, {"step": "3/4 Mo5Si3(s) → 5/4 Mo3Si(s) + Si*", "times": "3/5", "reaction_energy_eV": {"rev-vdW-DF2": 0.93, "r²SCAN+rVV10": 1.01, "optB88-vdW": 0.9, "RPBE": 0.94}}, {"step": "5/3 Mo(s) + Si* → 1/3 Mo5Si3(s)", "times": "3/5", "reaction_energy_eV": {"rev-vdW-DF2": -1.21, "r²SCAN+rVV10": -1.34, "optB88-vdW": -1.14, "RPBE": -1.21}}]}, "by_thermodynamics": {"about": "Each reactant's most favourable overall reaction by itself or with the film, whatever its rate, among the calculated solids and this network's gases, by rev-vdW-DF2's free energy at 300 °C.", "Mo((CH3)3CN)2(N(CH3)2)2": {"reaction": "19/7 Mo5Si3(s) + Mo((CH3)3CN)2(N(CH3)2)2(g) → 18/7 MoSi2(s) + Si3N4(s) + 12 MoC(s) + 15 H2(g)", "electronic energy, and free energy at 200, 300 and 400 °C with each gas at 1 bar, in eV": {"rev-vdW-DF2": [-3.82, -13.99, -15.39, -16.83], "r²SCAN+rVV10": [-2.81, -12.99, -14.38, -15.83], "optB88-vdW": [-3.96, -14.14, -15.53, -16.98], "RPBE": [1.77, -8.41, -9.8, -11.25]}, "agreement": "The functionals agree on the sign at 300 °C, where they differ by up to 5.73 eV, or 42% of its mean size."}, "SiH2Cl2": {"reaction": "1/14 Mo5Si3(s) + SiH2Cl2(g) → 5/14 MoSi2(s) + 1/2 SiCl4(g) + H2(g)", "electronic energy, and free energy at 200, 300 and 400 °C with each gas at 1 bar, in eV": {"rev-vdW-DF2": [-0.37, -0.54, -0.57, -0.6], "r²SCAN+rVV10": [-0.55, -0.58, -0.61], "optB88-vdW": [-0.26, -0.43, -0.46, -0.49], "RPBE": [-0.23, -0.4, -0.43, -0.46]}}}, "decomposition_in_the_gas": {"method": "Single points in Gaussian bases in our DFT code, on PBE0-D3(BJ) structures, for the single steps that a search with the learned potential OrbMol-v2 found likeliest. Saddles have transition-state theory's rates, and bonds that break without one a ceiling, from rejoining at every collision. The rates are for 10 Pa of the vapour in 100 Pa of N2, and are forward ones alone, so less is lost where the products rejoin. Surfaces, chains and routes of several steps aren't counted, and can be far faster. Against 5 measured rates of silanes' and aluminium alkyls' eliminations at high pressure, the rates were off by a mean factor of 18.1 in ωB97M-V, 19.8 in PBE0-D3(BJ) and 86.0 in r²SCAN-D4. As free-energy barriers, in ωB97M-V, 8 differences between them of over 0.2 eV (0.68 on average) were 29% off, and 100% had the right sign. So ωB97M-V missed our pass mark (tenfold, with differences under 50% off and 85% right in sign). No transition metal's rate was checked, nor the slowing at low pressure. These rates aren't in the simulation.", "Mo((CH3)3CN)2(N(CH3)2)2": {"fastest_at_400_°C": "Mo((CH3)3CN)2(N(CH3)2)2 → Mo(CH3C(CH3)N)((CH3)3CN)(N(CH3)2)2 + CH3", "log10 of a ceiling on the calculated channels' forward rate per second at 200, 300 and 400 °C": {"ωB97M-V": [-6.4, -2.9, 0.1], "PBE0-D3(BJ)": [-5.2, -2.0, 0.5], "r²SCAN-D4": [-5.2, -1.6, 1.5], "ωB97M(2)": [-6.3, -3.0, -0.6]}}, "SiH2Cl2": {"fastest_at_400_°C": "SiH2Cl2 → SiHCl + HCl", "log10 of the calculated channels' forward rate per second at 200, 300 and 400 °C": {"ωB97M-V": [-18.9, -13.3, -9.4], "PBE0-D3(BJ)": [-17.4, -12.1, -8.4], "r²SCAN-D4": [-18.2, -12.7, -8.9], "ωB97M(2)": [-19.7, -14.0, -10.0], "CCSD(T)": [-19.3, -13.6, -9.7]}}}}, "simulated_growth": {"about": "Simulated every 25 °C. Growth is the metal's atoms a nm² in the last cycle, and counts from 0.15. It's unlimited, as in chemical vapour deposition, if it's over 30 or if a dose of the precursor by itself still deposits over a quarter as much after 200 to 1,900 s of it, on the shared steps, which lack any traps or routes that this cycle's add. That deposit may then still be changing, by tenfold or more. What one reactant deposits otherwise is named at about that share, and etching is a net loss of the metal. Such rates assume an endless supply of gas. Self-limited growth needn't be saturated, since the cycle may clear the residues that stop a reactant by itself. A window is where growth is self-limited, the metal's share of the deposit is within 9 at.% of the film's, the precursor doesn't go on depositing with its residues, and no foreign solid is named. One is named only if it's favoured at the end of every dose (in unlimited growth, of the precursor's), among the elements and the incomplete set of compounds, nearly all binary, that were calculated. The face also has to hold over one atom a nm² of each of its foreign elements, even if only in whole ligands, so a solid may be favoured within a window too. Of several, the one that gains most for each of its atoms is named, though another may be more stable. All four functionals put every checked deposition from a halide, a carbonyl or RuO4 too far uphill, by about half of its enthalpy's mean size, so a lack of growth, or etching, may be false even where they agree.", "doubt": "Any metal from the precursor by itself grows at this compound face's rates, though it would soon cover the face, so such growth may be false. The precursor's carbon has no sink in the model's main runs, so any that stays shuts the face, and limits the growth by assumption. A lack of deposition by the precursor alone, or a window's upper end, is therefore no sign that it's stable. In the other limit, if its carbon can also become graphite with no barrier, which may be too easy, the precursor alone first goes on depositing at 475 °C in rev-vdW-DF2. Only bare C atoms and chains become graphite, so any other fragments can jam the face, and delay that by over 100 K. Near or below the simulated amounts of N*, DFT's layers rebuild the face or react, so their saturation is unsure, and a real face may go on reacting.", "rev-vdW-DF2": {"outcomes": {"50 °C": "no growth of Mo5Si3", "75 to 150 °C": "no growth of Mo5Si3, with solid C favoured", "175 to 450 °C": "no growth of Mo5Si3, with solid Si3N4 favoured", "475 to 500 °C": "self-limited growth, off the film's composition, with solid Si3N4 favoured; the precursor by itself deposits more if its residues can form MoN", "525 to 550 °C": "self-limited growth, off the film's composition, with solid Si3N4 favoured", "575 to 650 °C": "unlimited growth, off the film's composition, with solid C favoured"}, "°C": [100, 150, 200, 250, 300, 350, 400], "Mo in a cycle": [0, 0, 0.0056, 0, 0, 0, 0.0091], "Si in a cycle": [0, 0.024, 0.011, 0, 0, 0, 0.018], "Mo from the precursor alone, with no sink for its carbon": [0, 0, 0, 0.012, 0.012, 0, 0], "Mo from the precursor alone, if its residues can form solids, and its carbon graphite, with no barrier": [0, 0, 0, 0.018, 0.01, 0, 0], "still_changing_in_the_last_cycle": "225 to 275 °C", "earlier_cycles_that_did_grow_where_the_last_doesn't,_if_ten_or_more": {"250 °C": 23, "275 °C": 25, "300 °C": 21, "325 °C": 16, "350 °C": 12}, "C left in broken ligands by its first dose": [1.6, 0.53, 1.6, 2.5, 1.6, 1.6, 2.3], "at_400_°C_where_the_cycles_give_no_growth": {"left_on_each_nm2": {"N*": 15, "Si*": 10}, "most_limiting_step": "2 N* → N2*, in the dose and purge of SiH2Cl2. Its barrier on the bare face is 2.74 eV. Made ten times faster both ways, it raises the growth a few cycles later from 0.0091 to 0.067, the most of 37 tried that pile up no residue. Over the last 20 of 200 more cycles the mean growth is 0.067 with that haste, and 0.0091 without."}}, "r²SCAN+rVV10": {"outcomes": {"50 °C": "no growth of Mo5Si3, with solid Si3N4 favoured", "75 to 175 °C": "no growth of Mo5Si3, with solid C favoured", "200 °C": "no growth of Mo5Si3, with solid SiC favoured", "225 to 525 °C": "no growth of Mo5Si3, with solid Si3N4 favoured", "550 °C": "self-limited growth, off the film's composition, with solid Si3N4 favoured", "575 °C": "self-limited growth, off the film's composition, with solid Si3N4 favoured; the precursor by itself deposits more if its residues can form MoN", "600 to 625 °C": "self-limited growth, off the film's composition, with solid Si3N4 favoured", "650 °C": "unlimited growth, off the film's composition, with solid Si3N4 favoured"}, "°C": [100, 150, 200, 250, 300, 350, 400], "Mo in a cycle": [0, 0, 0, 0.026, 0, 0.0086, 0], "Si in a cycle": [0, 0, 0, 0.052, 0, 0.017, 0.0066], "Mo from the precursor alone, with no sink for its carbon": [0, 0, 0, 0, 0.014, 0, 0], "Mo from the precursor alone, if its residues can form solids, and its carbon graphite, with no barrier": [0, 0, 0, 0, 0.021, 0.018, 0], "still_changing_in_the_last_cycle": "250 to 300, 350 and 400 °C", "earlier_cycles_that_did_grow_where_the_last_doesn't,_if_ten_or_more": {"300 °C": 19, "325 °C": 19, "350 °C": 14, "375 °C": 10}, "C left in broken ligands by its first dose": [1.5, 0.083, 0.22, 1.0, 1.1, 1.7, 1.5], "at_400_°C_where_the_cycles_give_no_growth": {"left_on_each_nm2": {"N*": 15, "Si*": 12}, "most_limiting_step": "The face is still slowly filling with N, of which the doses remove less than they bring."}}, "optB88-vdW": {"outcomes": {"50 °C": "no growth of Mo5Si3, with solid Si3N4 favoured", "75 to 175 °C": "no growth of Mo5Si3, with solid C favoured", "200 to 475 °C": "no growth of Mo5Si3, with solid Si3N4 favoured", "500 °C": "unlimited growth, off the film's composition, with solid Si3N4 favoured", "525 to 550 °C": "unlimited growth, off the film's composition, with solid Si3N4 favoured; the precursor by itself deposits more if its residues can form MoN", "575 to 650 °C": "unlimited growth, off the film's composition, with solid Si3N4 favoured"}, "°C": [100, 150, 200, 250, 300, 350, 400], "Mo in a cycle": [0, 0, 0.016, 0.015, 0, 0, 0], "Si in a cycle": [0, 0.0051, 0.032, 0.03, 0, 0, 0], "Mo from the precursor alone, with no sink for its carbon": [0, 0, 0, 0.026, 0.028, 0, 0], "Mo from the precursor alone, if its residues can form solids, and its carbon graphite, with no barrier": [0, 0, 0, 0.02, 0.023, 0, 0], "still_changing_in_the_last_cycle": "225 to 275 °C", "earlier_cycles_that_did_grow_where_the_last_doesn't,_if_ten_or_more": {"275 °C": 14, "300 °C": 15, "325 °C": 14, "350 °C": 12}, "C left in broken ligands by its first dose": [1.4, 0.45, 0.97, 1.6, 1.2, 0.98, 0.98], "at_400_°C_where_the_cycles_give_no_growth": {"left_on_each_nm2": {"N*": 15, "Si*": 5.6, "Cl*": 0.21}, "most_limiting_step": "2 N* → N2*, in the dose and purge of SiH2Cl2. Its barrier on the bare face is 2.83 eV. Made ten times faster both ways, it raises the growth a few cycles later from 0.0011 to 0.0089, the most of 36 tried that pile up no residue. Over the last 20 of 200 more cycles the mean growth is 0.0091 with that haste, and 0.0011 without."}}, "RPBE": {"outcomes": {"50 to 650 °C": "no growth of Mo5Si3"}, "°C": [100, 150, 200, 250, 300, 350, 400], "Mo in a cycle": [0, 0, 0, 0, 0, 0, 0], "Si in a cycle": [0, 0, 0.0068, 0.041, 0, 0, 0], "Mo from the precursor alone, with no sink for its carbon": [0, 0, 0, 0, 0, 0, 0], "Mo from the precursor alone, if its residues can form solids, and its carbon graphite, with no barrier": [0, 0, 0, 0, 0, 0, 0], "still_changing_in_the_last_cycle": "275 °C", "C left in broken ligands by its first dose": [0, 0, 0, 0, 0, 0, 0], "at_400_°C_where_the_cycles_give_no_growth": {"left_on_each_nm2": {"Si*": 6.1}}}, "rev-vdW-DF2, if every adsorbate crowds every other": {"50 °C": "no growth of Mo5Si3", "75 to 450 °C": "no growth of Mo5Si3, with solid Si3N4 favoured", "475 °C": "no growth of Mo5Si3, with solid Si3N4 favoured; the precursor by itself deposits more if its residues can form MoN", "500 to 575 °C": "unlimited growth, off the film's composition, with solid Si3N4 favoured; the precursor by itself deposits more if its residues can form MoN", "600 to 650 °C": "unlimited growth, off the film's composition, with solid Si3N4 favoured"}, "rev-vdW-DF2, if a metal atom can join or leave the film with one halogen, as at a kink": {"50 °C": "no growth of Mo5Si3", "75 to 150 °C": "no growth of Mo5Si3, with solid C favoured", "175 to 450 °C": "no growth of Mo5Si3, with solid Si3N4 favoured", "475 to 500 °C": "self-limited growth, off the film's composition, with solid Si3N4 favoured; the precursor by itself deposits more if its residues can form MoN", "525 to 550 °C": "self-limited growth, off the film's composition, with solid Si3N4 favoured", "575 to 650 °C": "unlimited growth, off the film's composition, with solid C favoured"}}, "one_simulated_cycle": {"about": "Cycle 12 of rev-vdW-DF2's simulation at 475 °C, on each nm². Only the largest amounts are given.", "doses": [{"dose": "Mo((CH3)3CN)2(N(CH3)2)2", "gases_given_off_less_taken_up": {"H2(g)": 1.7, "CH3C(CH2)CH3(g)": 1.1, "HCN(g)": 0.86, "CH3NCH2(g)": 0.65, "Mo((CH3)3CN)2(N(CH3)2)2(g)": -0.54, "N2(g)": 0.1}, "left_after_its_purge": {"N*": 15, "Si*": 10}, "change_in_solids": {"MoSi2(s)": 0.54}}, {"dose": "SiH2Cl2", "gases_given_off_less_taken_up": {"SiH2Cl2(g)": -410000, "SiCl2(g)": 410000, "H2(g)": 410000, "HCl(g)": 2.6, "SiH3Cl(g)": 1.4, "SiHCl3(g)": 0.99, "N2(g)": 0.22}, "left_after_its_purge": {"N*": 14, "Si*": 12}, "change_in_solids": {}}]}, "simulated_window_up_to_400_°C": {"rev-vdW-DF2": "none", "r²SCAN+rVV10": "none", "optB88-vdW": "none", "RPBE": "none", "agreement": "No functional has one.", "rev-vdW-DF2, if every adsorbate crowds every other": "none", "rev-vdW-DF2, if a metal atom can join or leave the film with one halogen, as at a kink": "none"}}